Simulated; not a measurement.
{"material": "P6₃/mmc Hf(0001) on P6₃/mmc Ti₃AlC₂(0001)", "family": "joints between two conductors", "design": {"substrate": "Ti3AlC2", "film": "Hf", "fit": 1}, "method": "One abrupt interface between two stoichiometric slabs in vacuum, at 0 K, with the film strained to the substrate. Indices are on the axes of each space group's standard setting. Each crystal was relaxed beforehand in r²SCAN+rVV10 in VASP. The learned potential PET-MAD ranked its faces and endings, and with D3 chose the arrangement, and but for magnetic metals and some other magnets set the film's thinning and inner displacements and each slab's far face, which DFT holds as they are. r²SCAN+rVV10 in our DFT code (PAW, 480 eV, dipole correction) relaxed up to 6 Å on each side of the interface, and the same atoms of each slab alone, for up to three pairs of endings. The values are those of the pair with the highest work of separation less the cost of its two cuts, which is the potential's less what the bare slabs gain in DFT.", "check_against_measurements": {"summary": "The works were compared with published values for 30 pairs. The 6 pairs of solid elements, whose values rest on estimated surface energies, were 0.27 J/m² off (root mean square), but the 24 of a metal on a carbide, nitride or boride, mostly measured as liquid drops and then raised by 28% (the median by which the solid metals' calculated surface energies exceed their liquids' measured surface tensions), were 1.3 J/m² too high on average, and their differences hardly beat predicting none (1.15 against 1.26 J/m²). The work functions of 41 faces, nearly all of elements, were 0.31 eV off, and 0.11 eV too low on average. Works between other compounds, and the distance, are unchecked. About a fifth of the library was added after this comparison: most of its magnets, ordered alloys and semimetals, every crystal of over 24 atoms, and those with Pr, Nd or a noble gas.", "properties": {"work of separation": {"bar": "missed, with an error in a change of 1.18 J/m², against a bar of 0.45 and 1.44 for predicting no change", "least_change_taken_as_resolved": "1.45 J/m²"}, "contact potential": {"bar": "missed, with an error in a change of 0.41 eV, against a bar of 0.30 and 0.82 for predicting no change", "least_change_taken_as_resolved": "0.45 eV"}}}, "warnings": ["Nothing tests how far the two crystals would react in time, or whether this interface could be grown. Other faces, endings or oxygen contents can give very different values."], "substrate": {"formula": "Ti3AlC2", "space_group": "P6_3/mmc", "lattice_lengths_A": [3.067, 3.067, 18.604], "face": "(0001)", "cells_in_the_ending": 1, "outer_planes_before_relaxing": "Ti, C at 1.1 Å, Ti at 2.4 Å", "on_the_relaxed_bare_face": "each element's outermost atom lies at a depth of 0.0 Å for Ti, 1.0 Å for C and 7.0 Å for Al", "bare_work_function_eV": 4.82}, "film": {"formula": "Hf", "space_group": "P6_3/mmc", "lattice_lengths_A": [3.183, 3.183, 5.022], "face": "(0001)", "cells_in_the_ending": 1, "outer_planes_before_relaxing": "Hf, Hf at 2.5 Å", "note": "The lattice lengths are the unstrained crystal's, and the bare levels the strained film's.", "bare_work_function_eV": 4.75}, "fit": "1 cell of Hf(0001) on 1 of Ti₃AlC₂(0001), with [2-1-10] along [11-20], in 8.1 Å² and 17 atoms; the film is strained by −3.6% and −3.6% in the plane and +1.4% along its normal", "values": {"work_of_separation_J_per_m2": 4.39, "shortest_distance_across_A": 3.15, "contact_potential_eV": -0.07}, "standard_errors": {}, "definitions": {"work_of_separation_J_per_m2": "The energy to part the interface into two relaxed slabs, with the film still strained.", "shortest_distance_across_A": "The shortest distance between an atom of the substrate and one of the film.", "contact_potential_eV": "The film's work function less the substrate's, on the bare faces that join."}, "search": ["the learned potential PET-MAD, with D3's dispersion, relaxed 32 placings of 2 pairs of endings, and has a work of separation of 4.72 J/m² for this one", "Ti₃AlC₂ ends, before relaxing and in one cell of its face, in Ti, C at 1.1 Å, Ti at 2.4 Å", "Hf ends, before relaxing and in one cell of its face, in Hf, Hf at 2.5 Å"], "other_endings": ["in the same DFT with Ti₃AlC₂ ending in Al, Ti at 2.3 Å, which ranks 0.22 J/m² behind: contact potential +0.37 eV and work of separation 4.17 J/m², with a bare work function of 4.38 eV for Ti₃AlC₂ and Hf–Al nearest across (its joined cell's furthest atom, of Hf, moved 0.06 Å)"], "bonding": "shortest distance across 3.15 Å (Hf–Ti, the film's atom first); contacts within 1.17 times their covalent radii and 0.7 Å of both atoms' shortest: Hf–Ti 36.8 per nm² at 3.15 Å", "structure": {"cell_A": [[3.067, 0.0, 0.0], [-1.533, 2.656, 0.0], [0.0, 0.0, 43.2]], "symbols": "Al Ti C Ti C Ti Al Ti C Ti C Ti Hf Hf Hf Hf Hf", "substrate_atoms": 12, "positions_from_the_learned_potential_A": [[-1.53, 2.65, 7.08], [-0.0, 1.77, 9.32], [1.53, 0.88, 10.41], [1.53, 2.66, 11.69], [0.0, 1.77, 12.98], [1.53, 0.89, 14.06], [0.0, 0.0, 16.34], [1.53, 0.89, 18.62], [0.0, 1.77, 19.68], [-0.0, 0.0, 20.98], [1.53, 0.89, 22.26], [0.0, 1.77, 23.33], [1.53, 0.88, 36.12], [0.0, 1.77, 33.65], [1.54, 0.88, 31.06], [0.0, 1.77, 28.49], [1.54, 0.89, 25.95]], "relaxed_positions_A": [[-1.53, 2.65, 7.08], [-0.0, 1.77, 9.32], [1.53, 0.88, 10.41], [1.53, 2.66, 11.69], [0.0, 1.77, 12.98], [1.53, 0.89, 14.06], [0.0, 0.0, 16.34], [1.53, 0.89, 18.62], [-0.0, 1.77, 19.69], [-0.0, 0.0, 20.98], [1.53, 0.89, 22.27], [-0.0, 1.77, 23.34], [1.53, 0.89, 36.11], [-0.0, 1.77, 33.64], [1.54, 0.89, 31.05], [-0.01, 1.78, 28.46], [1.54, 0.88, 25.94]], "largest_force_eV_per_A": 0.059}, "run_times": ["structure search with the learned potential PET-MAD and D3 (17 atoms): 95 s on 16 vCPUs (Intel Xeon).", "r²SCAN+rVV10 relaxation of a slab in our DFT code, 5 runs (5 to 17 atoms): 19 to 81 s each on 16 vCPUs (Intel Xeon).", "r²SCAN+rVV10 single point of a slab in our DFT code, 5 runs (5 to 17 atoms): 9 to 69 s each on 16 vCPUs (AMD EPYC, Intel Xeon)."]}